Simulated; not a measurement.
{"formula": "PdIr5S8", "space_group": "F-43m", "property": "optical response and colour of a metal", "method": {"name": "r²SCAN", "program": "dft", "known_error": "In our tests on 21 metals, its reflectance near 633 nm missed the measured one by 4 percentage points in the median, but by 19 to 28 in copper, TiN and AuAl₂, and in an earlier test by 38 in VN."}, "notes": ["The spectrum is that of independent particles, without local fields or spin–orbit coupling. The free electrons' damping isn't calculated, but taken as 0.1 eV. The transitions between bands are smeared by 0.1 eV, and their lifetimes, which would smooth peaks and dips, are left out.", "A reflectance is a flat surface's at normal incidence, and the colour is that of its mirror reflection in daylight. They and ε are means over polarisations. The film is free-standing and has that mean ε, and the sunlight is AM1.5G. The sphere is far smaller than the wavelength, and a value for a range is a mean over photon energy.", "The lowest plasmon is taken as the first energy at which ε₁ rises through zero with an ε₂ under 2, or under 5 if that zero is sharp. The strongest peak of energy loss can lie far higher. Over 8 eV ε₁ often grazes zero, so the plasmon can be many eV wide, and another zero could have counted. Its energy hasn't been tested against measurement."], "structure": {"cell": {"a": 9.881}, "sites": [["Pd", "4a", 0, 0, 0], ["Ir", "4c", 0.25, 0.25, 0.25], ["Ir", "16e", 0.6263, 0.6263, 0.6263], ["S", "16e", 0.3838, 0.3838, 0.3838], ["S", "16e", 0.8634, 0.8634, 0.8634]], "relaxed_in": "r²SCAN", "starting_structure": "a calculated one from the Alexandria database"}, "values": {"unscreened_plasma_energy_of_free_electrons_eV": 2.67, "least_unscreened_plasma_energy_over_polarisations_eV": 1.61, "polarisation_of_plasmon_and_onset": "in the direction in which the crystal conducts best", "lowest_plasmon_eV": 22.33, "interband_onset_eV": null, "reflectance_percent": {"450 nm": 41, "550 nm": 38, "633 nm": 34, "650 nm": 33}, "permittivity_at_633_nm": {"ε1": 9.5, "ε2": 8.1}, "interband_ε2": {"0.5 eV": 75, "0.75 eV": 33, "1 eV": 11, "1.25 eV": 5.9, "1.5 eV": 4.8, "2 eV": 8.5, "3 eV": 15, "5 eV": 8.0}, "colour_CIELAB": {"L*": 68, "a*": -2, "b*": -4, "C*": 4}, "sunlight_absorbed_by_an_opaque_piece_percent": 55, "daylight_through_a_10_nm_film_percent": 37, "absorption_of_a_small_sphere_in_water_um2_per_um3": {"400 to 700 nm": 11, "700 to 1350 nm": 12}, "mean_interband_ε2_from_800_to_2500_nm": 22}, "ground_state": {"method": "r²SCAN", "program": "dft", "energy_above_hull_meV_per_atom": 92, "magnetic_order": "none"}, "notes_on_the_results": {"notes": ["The free electrons' plasma energy is 2.67 eV (3.1 at 7° from c, 3.1 at 7° from b and 1.6 along a). The plasmon is given for light polarised in the direction in which the crystal conducts best. That polarisation's ε₁ first rises through zero at 1.31 eV, but with an ε₂ of 5.0 that is too damped to count as a plasmon. With such a loss a zero counts only if its width is under a fifth of its energy, and this one's width is 0.32 eV. The lowest zero that is sharp, or has little loss, is the plasmon at 22.33 eV.", "Up to 8 eV, the mean ε₂ of the transitions between bands has local peaks of 15 at 3.0 eV and 8.4 at 7.2 eV. For light polarised in the direction in which the crystal conducts best, the ε₂ of the transitions between bands is already over 1 at 0.3 eV, the lowest energy that is looked at, so no onset is given. A clear window, in which it stays under 1 just above the plasmon, is looked for only where the plasmon lies under 5 eV.", "At 633 nm, depending on the polarisation, the reflectance runs from 33 to 35%, a contrast of 2 points.", "Between 0.5 and 5 eV, a small sphere of it in water absorbs with its most prominent peak at 1.24 eV, where its cross-section for each volume is 20 μm² per μm³ and ε is −2.3 + 5.4i for the polarisation that absorbs most. By 5 eV that cross-section has risen further, to 39. The sphere's plasmon needs ε₁ near −3.5 and a small ε₂.", "From 7.31 eV to 7.58 eV, ε₁ is negative for one polarisation and positive for another, and that is the widest of several such stretches. But to count as hyperbolic it has to be larger in size than ε₂ in both, and no such range is 0.05 eV wide. Within that stretch it comes nearest at 7.40 eV, where ε is −0.23 + 7.3i along b and 0.82 + 7.2i along a."]}, "run_times": {"this_property": ["r²SCAN single point with independent-particle optics (14 atoms, 7×7×7 k-mesh, 179 bands, k·p interpolation between the k-points): 5.0 min on 4 vCPUs (Intel Xeon)."]}}